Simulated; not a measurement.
{"film": "organosilicate glass (SiCOH) with two methyl groups to three Si", "guest": "W", "charge": "0", "method": "Plane-wave PAW DFT in our DFT code, at Γ, in fixed periodic cells with one added atom of the guest. Many starts were proposed by a learned potential, and r²SCAN found every structure here, with a cutoff of 330 eV, coarse grids and a held total spin. Energies are single points at those structures, with a free spin and the program's search for lower electronic states, in r²SCAN, r²SCAN+rVV10 and PBEsol at 570 eV, and in HSE06 and DD-PBE0 at 510 eV. (The cutoffs are smooth, and the program's warnings quote their upper ends, 10% higher.) Another method may prefer another site, spin or path than r²SCAN's. DD-PBE0 is PBE0 with 1/ε∞ of exact exchange, here 0.48. A full shell with a wide gap was tested for a magnetic state only in r²SCAN. There is no spin–orbit coupling, and no thermal or zero-point term. A cell's highest filled and lowest empty Kohn–Sham levels are given where they lie at the guest, shifted for its images, which can put them outside the gap.", "cells": "The film is modelled by 5 periodic cells, with no surface, which were chosen from 12 for a low energy and a wide gap. Each was built from chosen groups, with no dangling bond, by Wooten, Winer and Weaire's bond switching on our own rough springs, at a chosen 1.45 g/cm³, so its chemistry is assumed, and a deposited film has more defects. The learned potential PET-MAD-S 1.6 then relaxed each, with or without a brief anneal, and kept whichever of 50 or more local disturbances lowered it, and r²SCAN+rVV10 relaxed it to zero stress. This record uses 4 of them.", "check_against_measurements": "This film and charge haven't been checked. In the method's main check, which it missed, singly charged ions' barriers in SiO₂ and As₂Se₃ were about a quarter too low. Six looser comparisons were from 56% too low to 31% too high, and four disputed or doubtful measurements were missed by factors of 2 to 9.", "known_errors": "Cells' barriers scatter by a median 21% of their mean. A missed chain leaves a barrier too high, and a missed site too low. Searched twice as hard from another seed, 11 barriers under 2.8 eV moved by a mean of 7% (37% at worst). Higher ones are usually too high: 11 moved by a mean of 12% (39% at worst), mostly downwards. The RPA, at r²SCAN's structures, differed from 113 full shells' barriers by a mean of 4%, and VASP's r²SCAN from 14 barriers by 1%. In cells four times as large, 9 barriers at charge +1 moved by a mean of 1.4%, and 3 other saddles weren't found again. Real films have rarer and deeper traps, and other defects, than a few small cells do.", "film_alone": {"atoms_in_a_cell": {"Si": 27, "C": 18, "O": 45, "H": 54}, "density_g_per_cm3": 1.6, "r²SCAN_permittivity_at_Γ_as_a_median_of_three_cells": {"static": 3.08, "optical": 2.09}, "gap_at_Γ_eV": {"r²SCAN": 6.3, "r²SCAN+rVV10": 6.16, "PBEsol": 5.66, "HSE06": 7.13, "DD-PBE0": 9.95}}, "definitions": "A cell's barrier is the highest top on the lowest chain of hops found that takes the guest from its lowest site to a site at least 10 Å away, and counts from the lowest site. The search, in r²SCAN, pulled the guest from the low sites in many directions, ran elastic bands between some of them, converged the saddles that mattered, and relaxed to both sides of each. The other methods were run only at the first site and r²SCAN's one or two highest tops, so they can miss their own highest. It's that atom's own barrier, with no field and no other defect. The charge is the whole cell's, and the barrier has no correction for its images. The film's strain energy is that of its atoms as they stand, with the guest taken away, over the untouched film. Its lasting change compares the last site with the first, each emptied and relaxed. Two of the film's atoms count as bonded up to 0.33 Å over their covalent radii's sum, unless both are Si, Ge, B or P and they share two or more N, O or C neighbours. A bond is listed as broken or made only if their distance also changes by over 0.5 Å, and a metal's contacts with metals, Si or Ge aren't listed.", "this_charge's_mean_energy_over_the_stablest_at_mid-gap_eV": {"r²SCAN": 0.0, "HSE06": 0.0}, "mean_barrier_eV": {"r²SCAN+rVV10": 5.38, "PBEsol": 5.41, "HSE06": 5.61, "DD-PBE0": 5.67}, "methods_spread_percent_of_r²SCAN's": 5, "methods_agree_on_the_cells'_order": true, "rates": {"about": "log₁₀ of the rate a second of such a move, from each method's mean barrier, with an assumed prefactor of 10¹³ a second, no field, and the film and the charge unchanged. An error of 0.2 eV is 1.5 powers of ten at 400 °C.", "100 °C": {"r²SCAN": -60.7, "r²SCAN+rVV10": -59.7, "PBEsol": -60.1, "HSE06": -62.8, "DD-PBE0": -63.6, "r²SCAN's_slowest_and_fastest_cells": [-75.0, -51.2]}, "400 °C": {"r²SCAN": -27.9, "r²SCAN+rVV10": -27.3, "PBEsol": -27.5, "HSE06": -29.0, "DD-PBE0": -29.5, "r²SCAN's_slowest_and_fastest_cells": [-35.8, -22.6]}}, "by_cell": {"cell 1": {"search": "210 pulls (71 of them drawing together atoms of the film that had lost a bond) and 10 bands met 204 sites and 12 converged saddles, in 16,712 force calls, of which the last 8,531 gained little or nothing.", "barrier_eV": {"r²SCAN": 5.12, "r²SCAN+rVV10": 5.09, "PBEsol": 4.9, "HSE06": 5.24, "DD-PBE0": 5.44}, "r²SCAN": {"lowest_site": {"film's_bonds_changed": {"broken": {"Si–C": 1, "C–H": 2}}, "neighbours_Å": "H 1.69, H 1.69, C 1.84, C 2.15, O 2.37", "guest's_Bader_charge_e": 1.58, "cell's_moment_μB": 0, "highest_filled_level": {"over_the_film's_valence_edge_eV": 1.61, "share_on_the_guest": 0.36}, "lowest_empty_level": {"over_the_film's_valence_edge_eV": 5.39, "share_on_the_guest": 0.4}, "film's_strain_energy_eV": 12.26, "atoms_within_3.6_Å_of_the_guest_xyz": "H 1.42 0.60 0.68; H -0.14 -1.64 -0.41; C -0.96 0.32 1.54; C 0.66 1.43 -1.46; H -1.27 -0.76 1.57; O -1.66 0.20 -1.68; Si 1.79 -1.35 1.08; H 1.57 1.02 -1.92; H 0.91 2.42 -1.07; H -1.37 0.97 2.30; Si -0.80 1.37 -2.54; O 3.01 -1.42 -0.01; O 1.49 -2.93 1.46; O 2.48 -0.78 2.48"}, "highest_top": {"distance_from_the_lowest_site_Å": 2.6, "film's_bonds_changed_since_then": {"broken": {"Si–C": 1}, "made": {"Si–C": 1}}, "neighbours_Å": "H 1.67, H 1.82, C 1.89, Si 2.43, H 2.44, O 2.49", "guest's_Bader_charge_e": 1.01, "cell's_moment_μB": 0.0, "guest's_Hirshfeld_moment_μB": 0.56, "highest_filled_level": {"over_the_film's_valence_edge_eV": 3.08, "share_on_the_guest": 0.63}, "lowest_empty_level": {"over_the_film's_valence_edge_eV": 4.66, "share_on_the_guest": 0.27}, "film's_strain_energy_eV": 10.88, "atoms_within_3.6_Å_of_the_guest_xyz": "H 1.13 -0.59 1.07; H 0.86 -1.60 -0.11; C 1.37 0.22 -1.29; Si -0.54 -1.33 -1.96; H -0.24 1.09 2.18; O -0.29 2.46 -0.26; H 1.35 1.14 -1.87; H 2.18 -0.47 -1.58; C 0.63 1.76 2.28; H 1.53 1.15 2.33; H -2.85 1.00 0.85; O -1.63 -0.29 -2.69; Si 0.66 3.08 0.96; C 1.00 -3.26 0.42; H 0.05 -3.31 1.00; O -1.37 -2.73 -1.67"}, "hops": [{"top_eV": 3.14, "top_is": "the highest point of a pull or a band, as no saddle converged", "neighbours_at_the_top_Å": "H 1.68, H 1.69, C 1.96, C 2.16, O 2.35, Si 2.62", "next_site_eV": 0.62, "neighbours_there_Å": "H 1.67, H 1.68, C 1.85, C 2.08, Si 2.51", "guest_moves_Å": 1.9, "film's_largest_move_Å": 3.0, "lesser_sites_passed": 3}, {"top_eV": 5.12, "top_is": "the highest point of a pull or a band, as no saddle converged", "neighbours_at_the_top_Å": "H 1.67, H 1.82, C 1.89, Si 2.43, H 2.44, O 2.49", "next_site_eV": 0.57, "neighbours_there_Å": "H 1.64, H 1.67, H 1.69, C 1.94, C 2.26, O 2.33, O 2.54, O 2.55", "guest_moves_Å": 3.1, "film's_largest_move_Å": 3.5, "lesser_sites_passed": 3}, {"top_eV": 3.62, "neighbours_at_the_top_Å": "H 1.65, H 1.67, H 1.69, H 1.97, C 2.18, O 2.30, O 2.40", "next_site_eV": 1.63, "neighbours_there_Å": "H 1.66, H 1.70, H 1.71, C 1.87, O 2.26, O 2.38, Si 2.46", "guest_moves_Å": 1.5, "film's_largest_move_Å": 2.0, "lesser_sites_passed": 2}, {"top_eV": 3.27, "top_is": "the highest point of a pull or a band, as no saddle converged", "neighbours_at_the_top_Å": "H 1.66, H 1.69, H 1.70, C 1.92, O 2.25, H 2.35", "next_site_eV": 1.77, "neighbours_there_Å": "H 1.66, H 1.68, H 1.71, C 1.87, O 2.30, O 2.48", "guest_moves_Å": 2.3, "film's_largest_move_Å": 4.3}, {"top_eV": 4.92, "top_is": "the highest point of a pull or a band, as no saddle converged", "neighbours_at_the_top_Å": "H 1.68, H 1.70, H 1.71, C 1.86, O 2.80", "next_site_eV": 1.54, "neighbours_there_Å": "H 1.69, H 1.69, H 1.71, C 1.87, O 2.60, O 2.61, O 2.69", "guest_moves_Å": 3.0, "film's_largest_move_Å": 3.1, "lesser_sites_passed": 1}, {"top_eV": 3.7, "neighbours_at_the_top_Å": "H 1.67, H 1.68, H 1.77, O 2.22, O 2.31, O 2.31, H 2.36", "next_site_eV": 1.59, "neighbours_there_Å": "H 1.66, H 1.66, H 1.68, O 1.96, C 2.14, O 2.48", "guest_moves_Å": 3.2, "film's_largest_move_Å": 4.2, "lesser_sites_passed": 6}], "film's_bonds_changed_at_the_end": {"broken": {"Si–O": 1, "C–H": 2}, "made": {"Si–C": 1, "C–C": 1, "C–H": 1}}, "lasting_change_in_the_film_eV": 2.56}}, "cell 2": {"search": "141 pulls (40 of them drawing together atoms of the film that had lost a bond) and 2 bands met 134 sites and 1 converged saddles, in 9,115 force calls, of which the last 7,532 gained little or nothing.", "barrier_eV": {"r²SCAN+rVV10": 5.38, "PBEsol": 5.84, "HSE06": 5.64, "DD-PBE0": 5.56}, "r²SCAN": {"lowest_site": {"film's_bonds_changed": {"broken": {"C–H": 2}}, "neighbours_Å": "H 1.69, H 1.70, C 2.07, C 2.12, O 2.49", "guest's_Bader_charge_e": 1.64, "cell's_moment_μB": 2.0, "guest's_Hirshfeld_moment_μB": 1.69, "highest_filled_level": {"over_the_film's_valence_edge_eV": 3.03, "share_on_the_guest": 0.6}, "lowest_empty_level": {"over_the_film's_valence_edge_eV": 5.4, "share_on_the_guest": 0.56}, "film's_strain_energy_eV": 9.82, "atoms_within_3.6_Å_of_the_guest_xyz": "H 1.03 1.34 0.05; H -0.67 -0.16 1.55; C -1.64 0.47 -1.18; C 0.93 -1.66 -0.93; O 1.79 -0.90 1.48; H -2.14 1.21 -0.54; H -2.31 -0.40 -1.25; H 1.46 -1.32 -1.82; H 0.20 -2.40 -1.23; Si 1.99 -2.19 0.45; H -1.44 -2.71 0.48; H 2.40 0.38 -2.14; H -2.33 -1.62 1.56; Si -1.43 1.26 -2.83"}, "highest_top": {"distance_from_the_lowest_site_Å": 4.4, "film's_bonds_changed_since_then": "none", "neighbours_Å": "H 1.69, H 1.74, O 2.30, O 2.60", "guest's_Bader_charge_e": 1.22, "cell's_moment_μB": 4.0, "guest's_Hirshfeld_moment_μB": 3.07, "highest_filled_level": {"over_the_film's_valence_edge_eV": 3.04, "share_on_the_guest": 0.65}, "lowest_empty_level": {"over_the_film's_valence_edge_eV": 4.26, "share_on_the_guest": 0.39}, "film's_strain_energy_eV": 10.21, "atoms_within_3.6_Å_of_the_guest_xyz": "H -0.93 1.15 0.82; H 1.28 -0.22 1.16; O -1.53 0.38 -1.68; O 0.44 -1.28 -2.22; H -0.15 1.02 2.74; C -1.52 -2.56 -0.60; Si -0.88 -0.57 -2.86; O 1.85 -2.39 -0.38; H -0.60 -3.09 -0.35; H 3.08 0.69 1.17; H -2.21 -2.55 0.25; Si 1.78 -2.19 -1.99; Si -2.81 1.42 -1.66"}, "hops": [{"top_eV": 3.32, "top_is": "the highest point of a pull or a band, as no saddle converged", "neighbours_at_the_top_Å": "H 1.69, H 1.72, C 2.14, O 2.23, O 2.78", "next_site_eV": 2.41, "neighbours_there_Å": "H 1.71, H 1.72, C 2.16, O 2.43, O 2.63, O 2.73", "guest_moves_Å": 2.5, "film's_largest_move_Å": 2.6}, {"top_eV": 4.58, "top_is": "the highest point of a pull or a band, as no saddle converged", "neighbours_at_the_top_Å": "H 1.67, H 1.70, C 2.32, O 2.58, O 2.66", "next_site_eV": 3.04, "neighbours_there_Å": "H 1.69, H 1.70, C 2.14, O 2.49, O 2.59", "guest_moves_Å": 2.1, "film's_largest_move_Å": 2.3}, {"top_is": "the highest point of a pull or a band, as no saddle converged", "neighbours_at_the_top_Å": "H 1.69, H 1.74, O 2.30, O 2.60", "next_site_eV": 2.75, "neighbours_there_Å": "H 1.69, H 1.70, C 2.10", "guest_moves_Å": 6.0, "film's_largest_move_Å": 7.4, "lesser_sites_passed": 1}, {"top_eV": 3.01, "neighbours_at_the_top_Å": "H 1.70, H 1.70, C 2.07, H 2.33", "next_site_eV": 0.72, "neighbours_there_Å": "H 1.68, H 1.70, C 2.07, C 2.10", "guest_moves_Å": 3.6, "film's_largest_move_Å": 4.0, "lesser_sites_passed": 1}], "film's_bonds_changed_at_the_end": "none", "lasting_change_in_the_film_eV": 0.12}}, "cell 3": {"search": "343 pulls (145 of them drawing together atoms of the film that had lost a bond) and 15 bands met 324 sites and 12 converged saddles, in 29,034 force calls, of which the last 8,065 gained little or nothing.", "barrier_eV": {"r²SCAN": 4.76, "r²SCAN+rVV10": 4.64, "PBEsol": 4.77, "HSE06": 4.78, "DD-PBE0": 4.58}, "r²SCAN": {"lowest_site": {"film's_bonds_changed": {"broken": {"C–H": 4}, "made": {"C–H": 1}}, "neighbours_Å": "H 1.68, H 1.68, H 1.69, C 1.85, C 2.15, O 2.39", "guest's_Bader_charge_e": 1.84, "cell's_moment_μB": 0, "highest_filled_level": {"over_the_film's_valence_edge_eV": 1.18, "share_on_the_guest": 0.23}, "lowest_empty_level": {"over_the_film's_valence_edge_eV": 5.42, "share_on_the_guest": 0.44}, "film's_strain_energy_eV": 12.93, "atoms_within_3.6_Å_of_the_guest_xyz": "H -1.00 1.20 0.63; H 0.69 1.53 0.05; H -1.44 -0.42 0.78; C -0.66 -0.18 -1.72; C 0.73 -1.63 1.20; H -0.98 0.88 -1.80; O 2.28 -0.49 -0.53; H 0.31 -2.52 0.71; H 0.40 -1.62 2.24; Si 2.50 -1.39 0.85; Si -1.23 -1.51 -2.80; H 1.73 2.14 -2.09"}, "highest_top": {"distance_from_the_lowest_site_Å": 8.2, "film's_bonds_changed_since_then": {"broken": {"Si–O": 2, "C–H": 2}, "made": {"Si–O": 1, "Si–C": 1, "C–H": 4}}, "neighbours_Å": "H 1.70, O 1.78, O 2.51, Si 2.69", "guest's_Bader_charge_e": 1.17, "cell's_moment_μB": 2.0, "guest's_Hirshfeld_moment_μB": 1.79, "highest_filled_level": {"over_the_film's_valence_edge_eV": 2.92, "share_on_the_guest": 0.5}, "lowest_empty_level": {"over_the_film's_valence_edge_eV": 4.25, "share_on_the_guest": 0.64}, "film's_strain_energy_eV": 10.11, "atoms_within_3.6_Å_of_the_guest_xyz": "H 0.38 1.62 0.37; O 0.50 -0.25 -1.69; O -1.95 0.57 1.49; Si -2.64 -0.30 0.42; H -1.43 1.06 -2.22; O -0.52 -2.90 -0.33; H 1.64 1.29 2.11; H 0.97 -0.17 2.87; O -2.66 -1.46 -0.83; Si 1.37 -0.45 -3.07; C 1.50 0.77 3.06; O 1.59 -2.98 1.24"}, "hops": [{"top_eV": 2.68, "top_is": "the highest point of a pull or a band, as no saddle converged", "neighbours_at_the_top_Å": "H 1.72, C 2.14, H 2.19, O 2.20, H 2.29, O 2.74", "next_site_eV": 0.08, "neighbours_there_Å": "H 1.69, H 1.69, C 1.87, C 2.16, O 2.29, Si 2.44", "guest_moves_Å": 1.6, "film's_largest_move_Å": 4.2, "lesser_sites_passed": 7}, {"top_eV": 3.91, "top_is": "the highest point of a pull or a band, as no saddle converged", "neighbours_at_the_top_Å": "H 1.73, C 2.06, O 2.08", "next_site_eV": 0.96, "neighbours_there_Å": "H 1.68, H 1.68, O 1.91, C 2.18, C 2.25, O 2.57, O 2.78", "guest_moves_Å": 1.0, "film's_largest_move_Å": 4.7, "lesser_sites_passed": 5}, {"top_eV": 4.47, "top_is": "the highest point of a pull or a band, as no saddle converged", "neighbours_at_the_top_Å": "H 1.66, H 1.71, O 1.91, C 2.09, Si 2.46, O 2.57", "next_site_eV": 1.16, "neighbours_there_Å": "H 1.70, O 1.89, O 1.90, C 2.14, Si 2.63", "guest_moves_Å": 2.5, "film's_largest_move_Å": 3.0, "lesser_sites_passed": 1}, {"top_eV": 3.53, "top_is": "the highest point of a pull or a band, as no saddle converged", "neighbours_at_the_top_Å": "H 1.66, O 1.82, O 2.08, Si 2.39, O 2.69", "next_site_eV": 0.73, "neighbours_there_Å": "H 1.67, O 1.81, O 1.83, Si 2.47", "guest_moves_Å": 2.5, "film's_largest_move_Å": 2.9, "lesser_sites_passed": 1}, {"top_eV": 3.65, "neighbours_at_the_top_Å": "H 1.70, O 1.82, O 2.15, O 2.67", "next_site_eV": 1.91, "neighbours_there_Å": "H 1.66, O 1.85, O 1.86, Si 2.46", "guest_moves_Å": 4.5, "film's_largest_move_Å": 5.8, "lesser_sites_passed": 2}, {"top_eV": 4.76, "top_is": "the highest point of a pull or a band, as no saddle converged", "neighbours_at_the_top_Å": "H 1.70, O 1.78, O 2.51, Si 2.69", "next_site_eV": 2.86, "neighbours_there_Å": "H 1.68, H 1.71, O 1.90, C 2.23, O 2.33, O 2.36", "guest_moves_Å": 2.7, "film's_largest_move_Å": 4.5, "lesser_sites_passed": 3}], "film's_bonds_changed_at_the_end": {"broken": {"Si–O": 2, "C–H": 3}, "made": {"Si–O": 1, "Si–C": 1, "C–H": 4}}, "lasting_change_in_the_film_eV": 5.69}}, "cell 4": {"search": "379 pulls (132 of them drawing together atoms of the film that had lost a bond) and 8 bands met 361 sites and 7 converged saddles, in 30,279 force calls, of which the last 8,251 gained little or nothing.", "barrier_eV": {"r²SCAN+rVV10": 6.42, "PBEsol": 6.15, "HSE06": 6.8, "DD-PBE0": 7.09}, "r²SCAN": {"lowest_site": {"film's_bonds_changed": {"broken": {"C–H": 5}, "made": {"C–H": 2}}, "neighbours_Å": "H 1.65, H 1.65, H 1.65, C 2.13, C 2.14, C 2.14, O 2.85", "guest's_Bader_charge_e": 1.79, "cell's_moment_μB": 0, "highest_filled_level": {"over_the_film's_valence_edge_eV": 0.94, "share_on_the_guest": 0.22}, "lowest_empty_level": {"over_the_film's_valence_edge_eV": 4.92, "share_on_the_guest": 0.43}, "film's_strain_energy_eV": 13.01, "atoms_within_3.6_Å_of_the_guest_xyz": "H 1.21 0.41 1.04; H 1.23 0.95 -0.57; H 0.15 1.58 0.47; C -2.00 0.65 0.35; C 0.29 -1.62 1.36; C 0.56 -0.65 -1.96; H -2.21 0.07 1.26; H -0.44 -1.42 2.15; H -0.36 -1.06 -2.40; H -2.64 0.23 -0.43; H 0.96 0.10 -2.64; H 1.26 -1.75 1.83; O -1.57 -2.34 -0.46; Si -0.22 -2.98 0.25; Si 1.70 -2.11 -1.85; Si -2.30 2.42 0.61; O 0.96 -3.18 -0.85"}, "highest_top": {"distance_from_the_lowest_site_Å": 5.5, "film's_bonds_changed_since_then": {"broken": {"Si–O": 1, "C–H": 2}, "made": {"C–H": 2}}, "neighbours_Å": "H 1.68, H 1.69, H 1.70, C 1.81, O 2.02, O 2.27, Si 2.38", "guest's_Bader_charge_e": 1.84, "cell's_moment_μB": 0, "lowest_empty_level": {"over_the_film's_valence_edge_eV": 5.05, "share_on_the_guest": 0.39}, "film's_strain_energy_eV": 20.3, "atoms_within_3.6_Å_of_the_guest_xyz": "H 1.44 0.53 0.69; H -0.07 1.03 1.34; H 1.49 -0.53 -0.62; C -0.06 -1.56 0.93; O -0.38 0.71 -1.85; O -2.23 0.35 0.25; Si -1.75 -0.67 1.46; H -0.15 -2.61 1.20; Si -0.49 2.32 -1.97; O -1.49 2.73 -0.72; Si -2.73 1.92 -0.01; O -1.92 -0.02 2.91; O 1.05 2.82 -1.84"}, "hops": [{"top_is": "the highest point of a pull or a band, as no saddle converged", "neighbours_at_the_top_Å": "H 1.68, H 1.69, H 1.70, C 1.81, O 2.02, O 2.27, Si 2.38", "next_site_eV": 0.18, "neighbours_there_Å": "H 1.67, H 1.67, H 1.69, C 1.84, C 2.17, O 2.41", "guest_moves_Å": 3.7, "film's_largest_move_Å": 3.9, "lesser_sites_passed": 10}, {"top_eV": 2.91, "neighbours_at_the_top_Å": "H 1.70, H 2.02, C 2.02, H 2.07, O 2.25", "next_site_eV": 0.34, "neighbours_there_Å": "H 1.70, H 1.70, C 1.75, H 2.10, O 2.26, Si 2.42", "guest_moves_Å": 2.7, "film's_largest_move_Å": 4.9, "lesser_sites_passed": 7}, {"top_eV": 5.52, "top_is": "the highest point of a pull or a band, as no saddle converged", "neighbours_at_the_top_Å": "H 1.70, H 1.75, C 1.81, C 2.19, Si 2.34", "next_site_eV": 1.45, "neighbours_there_Å": "H 1.70, H 1.72, C 1.87, C 2.17, H 2.50, Si 2.56", "guest_moves_Å": 1.8, "film's_largest_move_Å": 3.6}, {"top_eV": 4.46, "top_is": "the highest point of a pull or a band, as no saddle converged", "neighbours_at_the_top_Å": "H 1.68, H 1.69, C 1.98, Si 2.56, C 2.73", "next_site_eV": 0.92, "neighbours_there_Å": "H 1.68, H 1.70, H 1.70, C 2.07, C 2.15", "guest_moves_Å": 0.2, "film's_largest_move_Å": 3.2}, {"top_eV": 6.03, "top_is": "the highest point of a pull or a band, as no saddle converged", "neighbours_at_the_top_Å": "H 1.66, H 1.71, H 1.71, O 2.24", "next_site_eV": 1.29, "neighbours_there_Å": "H 1.66, H 1.68, H 1.69, C 2.17, C 2.17, O 2.31, O 2.35, Si 2.36", "guest_moves_Å": 1.4, "film's_largest_move_Å": 2.8}, {"top_eV": 6.26, "top_is": "the highest point of a pull or a band, as no saddle converged", "neighbours_at_the_top_Å": "H 1.65, H 1.69, H 1.73, C 1.82, H 2.48", "next_site_eV": 3.66, "neighbours_there_Å": "H 1.70, H 1.70, H 1.71, C 1.74", "guest_moves_Å": 13.0, "film's_largest_move_Å": 6.7, "lesser_sites_passed": 9}], "film's_bonds_changed_at_the_end": {"broken": {"Si–C": 2, "C–H": 6}, "made": {"Si–H": 2, "C–H": 4, "C–C": 1}}, "lasting_change_in_the_film_eV": 2.32}}}, "doubts": ["Some of these results are doubtful; see the notes after them."], "notes_on_the_results": {"doubts": ["At the highest top in cell 1, the state in DD-PBE0 has a moment of about 2 μB, but the structure was found with 0.", "At the highest top in cell 1, the state in r²SCAN, r²SCAN+rVV10, PBEsol and HSE06 has opposite spins on different atoms, but the structure was found without spin.", "At the highest top in cell 1, the program questions the state or energy in DD-PBE0 (uncompensated_moments).", "The highest top in cell 1 is the highest point of a pull or a band, as no saddle converged, so it's rough.", "In cell 1 the guest leaves the film damaged, so a lower way probably exists, which may be a collective one.", "At the highest top in cell 2, in r²SCAN, r²SCAN+rVV10, PBEsol, HSE06 and DD-PBE0, much of the spin lies in the film, away from the guest.", "At the highest top in cell 2, the state in r²SCAN, r²SCAN+rVV10, PBEsol, HSE06 and DD-PBE0 has a moment of about 4 μB, but the structure was found with 2.", "The highest top in cell 2 is the highest point of a pull or a band, as no saddle converged, so it's rough.", "At the highest top in cell 3, the state in r²SCAN, r²SCAN+rVV10, PBEsol, HSE06 and DD-PBE0 has a moment of about 2 μB, but the structure was found with 0.", "The highest top in cell 3 is the highest point of a pull or a band, as no saddle converged, so it's rough.", "In cell 3 the single points put the barrier far from the search's own, so an electronic state probably differs.", "In cell 3 the guest leaves the film damaged, so a lower way probably exists, which may be a collective one.", "The highest top in cell 4 is the highest point of a pull or a band, as no saddle converged, so it's rough.", "In cell 4 the guest leaves the film damaged, so a lower way probably exists, which may be a collective one."]}, "run_times": ["further relaxations at one charge, in r²SCAN at the searches' cutoff, in our DFT code, 4 runs (145 atoms): 193 to 294 s each on one H100.", "a stretch of the search for hops, in r²SCAN at the searches' cutoff, in our DFT code, 8 runs (145 atoms): 486 to 3,127 s each on one H100.", "searches for saddles and their ends with a learned potential, and not DFT, 8 runs (145 atoms): 501 to 1,132 s each on one shared H100.", "bands that could complete a lower chain, in r²SCAN at the searches' cutoff, in our DFT code (145 atoms): 36 s on one H100.", "single points in r²SCAN, with the search for lower states, in our DFT code, 16 runs (144 to 145 atoms): 99 to 2,367 s each on 8 vCPUs (AMD EPYC 9755, Intel Xeon 6975P-C).", "single points in r²SCAN, then r²SCAN+rVV10, then PBEsol, with the search for lower states, in our DFT code, 9 runs (145 atoms): 258 to 573 s each on 8 vCPUs (AMD EPYC 9755, Intel Xeon 6975P-C, Intel Xeon Platinum 8259CL, Intel Xeon Platinum 8488C).", "single points in HSE06, then DD-PBE0, with the search for lower states, in our DFT code, 9 runs (145 atoms): 35 to 71 s each on one H100.", "relaxations of the film with the guest taken out, in r²SCAN at the searches' cutoff, in our DFT code, 4 runs (144 atoms): 394 to 801 s each on 4 vCPUs (AMD EPYC 9755)."]}